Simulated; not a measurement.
{"formula": "NbWB", "space_group": "Cmcm", "property": "Bader charges", "method": {"name": "r²SCAN, with Bader's analysis of the density", "program": "our DFT code", "known_error": "In our tests on over 100 crystals, our DFT code's and VASP's mean charges of an element differed by 0.01 e in the median, and by about 0.3 e at most, in perchlorates, where our DFT code's match a calculation with all the electrons."}, "notes": ["A Bader charge is not an oxidation state: in a salt it's usually smaller, and in an alloy it also counts how the atoms share the space.", "Our own script averages the atoms' charges, and gives any maximum of the density on a bond between two like atoms of a non-metal or metalloid to those atoms.", "Electrons between the atoms, as in an electride, count as an atom's unless the density has a maximum there.", "The values leave out spin–orbit coupling."], "structure": {"cell": {"a": 3.261, "b": 14.948, "c": 3.178}, "sites": [["Nb", "4c", 0, 0.086, 0.25], ["W", "4c", 0, 0.2995, 0.25], ["B", "4c", 0, 0.4656, 0.25]], "relaxed_in": "r²SCAN", "starting_structure": "a calculated one from the Alexandria database"}, "values": {"mean_charges_e": {"Nb": 1.21, "W": -0.17, "B": -1.04}, "mean_basin_volumes_Å3": {"Nb": 12.3, "W": 17.0, "B": 9.4}}, "ground_state": {"method": "r²SCAN", "program": "our DFT code", "energy_above_hull_meV_per_atom": 18, "magnetic_order": "none"}, "run_times": {"this_property": ["Our DFT code, r²SCAN single point with Bader charges (6 atoms, 1,200 k-points): 19 s on 4 vCPUs (AMD EPYC)."]}}